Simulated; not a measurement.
{"formula": "SrLu2O4", "space_group": "Pnma", "property": "point defect", "of": {"defect": "Lu on Sr's site"}, "method": {"name": "DD-RSH-CAM supercell at one k-point, with the atoms held where r²SCAN left them after a search in PBEsol, and corrected for its size", "program": "VASP 6.6.1, with our DFT code for the band gap and the permittivities, and pydefect 0.10.1 for the correction"}, "notes": ["Charges from +1 to −1 were calculated, in a supercell of 84 atoms whose images lie 10.0 Å apart. There, at one mean-value k-point, away from Γ, VASP relaxed eleven defect structures with PBEsol, and then, with r²SCAN, the best at each charge that the defect held. A relaxation stops, often at its first step in the second functional, once it is predicted to gain under 4 meV more in the first or 8 meV in the second, and that gain is counted. One that runs out of steps may have up to 50 meV left. The size correction (after Kumagai and Oba) uses a static permittivity of 15.9 to 17.7 by axis.", "VASP then ran DD-RSH-CAM on four of the defect's structures and on the perfect cell, with the atoms held. Those are the states that were stable in r²SCAN or might become so, and the hybrid hasn't tested any other charge. The valence-band top is the perfect cell's highest level, moved by r²SCAN's step from its k-point to the true top, and the gap of 6.8 eV is DD-RSH-CAM's by our DFT code. DD-RSH-CAM's share of exact exchange falls from 100% at short range to 25% at long range, which is the inverse of the crystal's electronic permittivity, and is half way between at 0.3 Å.", "This Lu has its usual valence at a charge of +1, so at −1 the last electrons may be trapped on the host's atoms beside it. Only the nearest neighbours are listed, so longer bonds may be left out.", "In our tests on nine oxides of Zn, Cd or main-group metals, DD-RSH-CAM's gap was always wider than the measured one, by 0.7 eV on average. So this gap may be too wide, and levels may lie nearer one edge or both than is given.", "The remaining notes are on the crystal's structure and ground state.", "The gap in r²SCAN is typically 20 to 30% too narrow, by our tests."], "caution": "Some of these results are doubtful; see the notes after them.", "values": {"host_band_gap_eV": 6.78, "stable_charges": [1, -1], "further_charges_may_be_stable": true, "transition_levels": [{"charges": "+1/-1", "above_valence_band_eV": 6.24, "below_conduction_band_eV": 0.54}]}, "structure": {"cell": {"a": 9.965, "b": 3.331, "c": 11.73}, "sites": [["Sr", "4c", 0.2462, 0.25, 0.1508], ["Lu", "4c", 0.0739, 0.25, 0.3883], ["Lu", "4c", 0.0786, 0.25, 0.8912], ["O", "4c", 0.0757, 0.25, 0.5762], ["O", "4c", 0.2902, 0.25, 0.8306], ["O", "4c", 0.3776, 0.25, 0.521], ["O", "4c", 0.4816, 0.25, 0.2832]], "relaxed_in": "r²SCAN", "starting_structure": "a calculated one from the Open Quantum Materials Database"}, "ground_state": {"method": "r²SCAN", "program": "our DFT code", "energy_above_hull_meV_per_atom": 0, "magnetic_order": "none"}, "notes_on_the_results": {"notes": ["As the Fermi level rises through the gap, the defect's charge goes from +1 to −1. (+1/−1) lies 6.24 eV above the valence-band top and 0.54 eV below the conduction-band bottom. It takes more than one electron at once, but there the charge 0 lies 0.01 eV higher, so near that a negative U isn't shown.", "Counting from the valence-band top, the study from r²SCAN's energies, in HSE06's gap of 5.3 eV, has (+1/0) at 4.97 eV. That puts (+1/0) 0.33 eV below HSE06's conduction-band bottom. That study's energy at a charge of 0 isn't plain r²SCAN's, whose self-interaction tends to spread a carrier. The trapped electron's energy is taken from its orbital, as calculated in the same structure without that carrier. Not all of that study's levels are settled.", "At a charge of +1, it has 8 O at 2.34 to 2.78 Å, where Sr had 8 O at 2.57 to 2.81 Å. At a charge of −1, it has 4 O at 2.27 Å, where Sr had 8 O at 2.57 to 2.81 Å (of which 4 O are now 3.26 to 3.42 Å away), and lies 0.6 Å off the site.", "With self-interaction taken out, the study in r²SCAN traps an electron 0.33 eV from the conduction-band bottom, at a charge of 0. Methods can differ by half an eV or more on such a carrier, even on one structure.", "At a charge of −1 the extra electrons spread widely from each of the search's usual starting structures that settled in PBEsol, whose conduction band lies too low. So four distorted starting structures were relaxed again at a k-point where that band lies 0.85 eV higher. The lowest structure that kept those electrons localised was relaxed in r²SCAN at the usual k-point, and kept them there too.", "No starting structure put a second electron into the first one's distortion, so a state with two may lie lower than any here, which would deepen its level or add one.", "The remaining notes are on the crystal's structure and ground state.", "Learned potentials relaxed some other structures of this formula and put them higher, and DFT didn't calculate them, so one may still be lower."], "on_the_method": {"known_error": "This sort of defect wasn't checked systematically, but donors' levels deeper than 0.1 eV were 0.4 eV from measured ones on average, and anion vacancies' 0.2 eV."}}, "run_times": {"this_property": ["Our DFT code, r²SCAN DFPT permittivity and Born charges with their ground state (28 atoms, 24 k-points, further k-points of its own for the field's response): 74 s on 16 vCPUs (AMD EPYC).", "Our DFT code, RPA@r²SCAN dielectric matrix at one q-point with its ground state (28 atoms, 3 k-points, 1,624 empty bands, 150 eV screening cutoff): 67 s on 16 vCPUs (AMD EPYC).", "Our DFT code, DD-RSH-CAM single point (28 atoms, 12 k-points): 2.3 min on 16 vCPUs (AMD EPYC).", "Our DFT code, r²SCAN single point (28 atoms, 24 k-points): 17 s on 4 vCPUs (AMD EPYC).", "Our DFT code, HSE06 single point (28 atoms, 12 k-points): 86 s on 16 vCPUs (AMD EPYC).", "Our DFT code, r²SCAN single point with band energies (28 atoms, 48 k-points, bands at 4 k-points): 30 s on 4 vCPUs (AMD EPYC).", "Our DFT code, r²SCAN DFPT Γ-point phonons, permittivity and Born charges with their ground state (28 atoms, 24 k-points, further k-points of its own for the field's response): 2.2 min on 16 vCPUs (AMD EPYC).", "pydefect, finite-size charge corrections, 21 runs: 2 to 6 s each on 4 vCPUs, summing to 56 s.", "Its runs, timed or not, include those on the perfect crystal, and the semilocal search for the defect's structures."]}}